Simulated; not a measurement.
{"step": "AlH3(N(CH3)3)* → AlH2(N(CH3)3)* + H*", "covered_by": "CH3*, 10 in the cell, or 7.1 a nm²", "face": "Al₃Ti(110)", "about": "Part of a network of reactions for the thermal atomic layer deposition of Al3Ti on itself. The slab was cut from the crystal at rev-vdW-DF2's lattice (a = 3.833, c = 8.610 Å), and is 8.1 Å thick, with its lowest 57% of atoms held and Al outermost. In rev-vdW-DF2 it had the lowest surface energy of 23 endings of 9 low-index faces that aren't polar, each in its smallest cell, at chemical potentials midway between those of the film's equilibria with its two neighbouring solids. In rev-vdW-DF2's tests of this slab with Cl, CO and an adatom, a finer k-mesh than the energies' moved an energy of adsorption by up to 0.03 eV (1.9%), a wider cell (where the site was the same) by 0.007 eV (0.5%), and more held layers by 0.07 eV (4.5%), where the percentages are of those energies' mean size.", "method": "Plane-wave PAW DFT in our DFT code. rev-vdW-DF2 made the structures and vibrations, from starts that learned potentials proposed, and r²SCAN+rVV10, optB88-vdW and RPBE are single points on those structures. optB88-vdW is close kin to rev-vdW-DF2, so their agreement shows little. RPBE has no dispersion, so it binds large fragments too weakly, to the slab and to each other. A star marks what is adsorbed. Energies are electronic, with no zero-point energy unless they say so. PET-MAD ran with D3 dispersion. The slab is Al66Ti18, with its lowest 48 atoms held, in a cell of 1.40 nm² by 27.5 Å, with a dipole correction. Its k-mesh is 2×2 shifted for structures and 3×3 shifted for energies, which are extrapolated from a Gaussian smearing of 0.2 eV. Each energy had a search for lower electronic states. rev-vdW-DF2's also tested for a magnet, and the other methods have spin only where it found one. In a bond or a structure the slab's atoms are marked (s) and the layer's (l), and z is from the slab's highest atom under the layer alone. Atoms count as bonded within 1.22 times the sum of their covalent radii plus 0.1 Å, and hollows of different stacking aren't told apart. Wavenumbers are with the slab held still, so by the reduced mass the stretch of a bond to one of its atoms is too low, by up to about half where that atom is much the lighter. The layer is held still too, so the stretch of a heavy atom's bond to one of its light atoms can be several times too low. The layer's copies are spectators, and whatever the equation names is added to them. Every structure has that same count, which stay whole on the slab but are arranged anew, and its energy is taken against the layer alone, as its own search arranged it, which needn't be the lowest way. What is added can squeeze the spectators into the rest of a small cell, which can cost more than on a wide face at this coverage. Only a metal atom that is added, bare or in a complex, may bond to spectators, and not if one of its ligands is their like. Any other bond to one counts as another species, and so as another step. Whether such a layer would form, or last at a process's temperature, isn't tested here. Each reactant and product is at its lowest found, in a cell of its own with the whole layer. But AlH3(N(CH3)3)* was sought by landing the free molecule, so a lower form may lie behind a barrier. A path may pass through such a form, and the values still count from the given one.", "the_layer_alone_in_rev-vdW-DF2": {"copies_by_their_bonds": {"C to 1 Al": 10}}, "search": "The learned potential PET-MAD began 18 scans and 40 guesses with the bonds half made, tried tops in 80 further arrangements of the spectators, and refined the lowest. DFT tried 4 of its lowest paths, and a lower one may exist. Moves between sites, of the spectators too, are taken to be faster than the step.", "known_errors": ["Against 15 barriers of small molecules on Ru, Rh, Ir and NiAl, derived from measurements (three are those of functionals that match molecular beams, one of them RPBE), the mean absolute error was 0.41 eV (46% of the mean size) in rev-vdW-DF2, 0.50 (55%) in r²SCAN+rVV10, 0.35 (39%) in optB88-vdW and 0.16 (18%) in RPBE. On average rev-vdW-DF2 put the 7 from the gas 0.56 eV (77%) too low, the 5 splittings on the surface 0.29 eV (31%) too low and the 3 recombinations 0.28 eV (22%) too high. In rev-vdW-DF2, 29 differences between them of over 0.2 eV (0.87 on average) were 58% off, and 86% had the right sign. So rev-vdW-DF2 missed our pass mark (0.2 eV and 25%, with differences under 50% off and 85% right in sign). RPBE met it. Trends between faces are barely tested. No measured case had a halogen, a precursor or a large ligand, or was on Mo or a silicide.", "In all 26 whole reactions that were checked against tabulated enthalpies (of metal halides, carbonyls and RuO₄), all four methods put the way from the gaseous precursor to the film too far uphill, by a mean 1.6 to 1.9 eV a molecule (47% to 57% of the mean size). Their spread doesn't show this error, and how it's shared among the steps is unknown.", "That check is of clean faces. Among spectators only two values were checked, water's binding among O on Ru and CO's barrier to burning among O on Rh (with 0.44 of a layer, against the measured 0.5), and the mean absolute error was 0.18 eV (20% of the mean size) in rev-vdW-DF2, 0.33 (37%) in r²SCAN+rVV10, 0.18 (21%) in optB88-vdW and 0.27 (30%) in RPBE. These are too few for a pass.", "A lower arrangement may exist. A fragment that is no step's reactant has seldom had such a start.", "Of 161 random states and tops on covered faces, a search twice as long from another seed found one lower by over 0.1 eV for 29 (18%), by 1.12 eV at most, and only a higher one for 25. It found one for 1 of the 2 that had none.", "In 14 random cases with no spin in the narrower cells, VASP's r²SCAN+rVV10 gave the saddles' heights over their two ends within 0.008 eV of this program's on average (1.0% of their mean size), and 0.04 eV at worst."], "outcome": "The top is a saddle that was converged on DFT's forces, with a negative curvature along its mode. DFT relaxations from its two sides gave the structures before and after it. Those could stop at 0.05 eV/Å, so either may be a shelf and no true minimum.", "top_above_the_reactants_eV": {"covered": {"rev-vdW-DF2": 0.28, "r²SCAN+rVV10": 0.35, "optB88-vdW": 0.36, "RPBE": 0.29, "range": "0.08 eV, 25% of their mean size (0.08 eV without RPBE)"}, "clean": {"rev-vdW-DF2": 0.06, "r²SCAN+rVV10": 0.06, "optB88-vdW": 0.11, "RPBE": 0.15}}, "top_above_the_free_molecule_eV": {"covered": {"rev-vdW-DF2": -0.6, "r²SCAN+rVV10": -0.79, "optB88-vdW": -0.53, "RPBE": 1.17, "range": "1.96 eV, 254% of their mean size (0.26 eV without RPBE)", "signs": "differ, but only by RPBE's"}, "clean": {"rev-vdW-DF2": -1.4, "r²SCAN+rVV10": -1.62, "optB88-vdW": -1.27, "RPBE": -0.47}}, "rise_of_the_top_from_the_clean_face_eV": {"rev-vdW-DF2": 0.8, "r²SCAN+rVV10": 0.82, "optB88-vdW": 0.74, "RPBE": 1.64, "range": "0.90 eV, 90% of their mean size (0.08 eV without RPBE)", "signs": "agree"}, "entrance": "PET-MAD pressed the molecule through the layer onto the slab and lifted it off in several ways, and DFT relaxed only the highest point of the lowest one or two, with the height of its centre held and springs that keep its bonds from stretching far, which can raise it. A point whose layer then moved by over 0.8 Å is passed over, so the easiest way in may be lower. It lay 3.4 Å from the slab, and at -0.15 eV against the free molecule in rev-vdW-DF2. So no clear barrier over the gas was seen, but the potential may hide one further in. The layer moved by up to 0.6 Å in that relaxation, so a point further in may lie higher.", "rates": {"about": "By transition-state theory, at kT/h over the highest in free energy of the top and the two sides, with no tunnelling, diffusion or count of equivalent paths. Where two fragments meet, a constant is per site, and is to be multiplied by both coverages. The adsorbate's atoms vibrate harmonically on a rigid slab, with imaginary modes and those under 50 cm⁻¹ raised to that, which understates the entropy of what is loosely bound. They leave out the layer's own vibrations and the entropy of its arrangements. The products apart have no energy here, so no rise to them is counted.", "°C": [200, 300, 400], "forward": {"rev-vdW-DF2_zero_point_change_to_the_top_eV": -0.02, "rev-vdW-DF2_prefactor_over_the_top_at_300_°C_per_s": "6.0e+12", "log10_rate_constant_per_s": {"rev-vdW-DF2": [10.0, 10.5, 10.9], "r²SCAN+rVV10": [9.3, 9.9, 10.4], "optB88-vdW": [9.2, 9.8, 10.3], "RPBE": [9.9, 10.4, 10.8], "range": [0.8, 0.7, 0.6], "range_without_RPBE": [0.8, 0.7, 0.6]}}, "from_the_gas": {"about": "Of an ideal gas that is trapped at every collision, and then either leaves or takes this step, on 15 sites a nm². It assumes a free way to where the path begins, which may be a ready hole in the layer, so the real chance may be orders of magnitude lower.", "collisions_per_site_and_s_at_10_Pa": [8600.0, 7800.0, 7200.0], "log10_chance_per_collision_if_the_way_in_is_free": {"rev-vdW-DF2": [-0.2, -0.7, -1.2], "r²SCAN+rVV10": [0.0, 0.0, -0.2], "optB88-vdW": [-0.5, -1.1, -1.7], "RPBE": [-18.4, -16.1, -14.4], "range": [18.4, 16.1, 14.2], "range_without_RPBE": [0.5, 1.1, 1.5]}}}, "in_rev-vdW-DF2": {"apart": {"AlH3(N(CH3)3)*": "Al to 3 Al and 1 Ti; H to 1 Ti; H to 1 Al"}, "along_the_path": {"before": {"eV_against_the_top_on_the_structures_mesh": -0.08, "parting_Al1–H15_Å": 1.78, "bonded": "Al to 2 Al and 1 Ti; H to 1 Ti; H to 1 Al (×2)"}, "top": {"eV_against_the_top_on_the_structures_mesh": 0.0, "parting_Al1–H15_Å": 2.12, "bonded": "Al to 2 Al and 1 Ti; H to 1 Al and 1 Ti; H to 1 Al (×2)"}, "after": {"eV_against_the_top_on_the_structures_mesh": -0.1, "parting_Al1–H15_Å": 2.77, "bonded": "Al to 2 Al and 1 Ti; H to 2 Al and 1 Ti; H to 1 Al (×2)"}}, "at_the_top": {"bonds_to_the_slab_Å": {"Al1–Al(s)": [2.56, 2.63], "Al1–Ti(s)": [2.76], "H15–Ti(s)": [1.89], "H15–Al(s)": [1.9], "H16–Al(s)": [1.73], "H17–Al(s)": [1.76]}, "own_bonds_Å": {"Al1–N6": 2.15, "C2–N6": 1.49, "N6–C7": 1.49, "N6–C11": 1.49, "Al1–H16": 1.74, "Al1–H17": 1.73}, "bader_charge_e": "not given, as its basins were doubtful", "work_function_eV": {"the_layer_alone": 4.74, "with_it": 3.57}, "wavenumbers_cm-1": "352i 79 86 106 124 153 177 241 259 281 300 316 326 419 426 488 498 631 675 795 963 976 1034 1077 1086 1208 1219 1221 1266 1295 1317 1385 1389 1397 1409 1425 1432 1436 1441 1453 1461 1468 2931 2933 2937 3011 3023 3027 3061 3063 3074", "to_the_nearest_spectators_Å": ["H16–H(l) 1.96", "H17–H(l) 1.98", "H10–H(l) 2.05"], "structure_Å": "Al1 0.00 0.00 1.26; C2 -1.19 0.42 4.07; H3 -1.22 1.51 3.93; H4 -2.09 -0.04 3.65; H5 -1.14 0.20 5.15; N6 0.02 -0.14 3.41; C7 1.23 0.53 3.96; H8 1.31 0.33 5.04; H9 2.13 0.15 3.45; H10 1.16 1.61 3.81; C11 0.10 -1.59 3.75; H12 0.19 -1.69 4.85; H13 0.97 -2.04 3.27; H14 -0.81 -2.10 3.41; H15 1.16 1.34 0.11; H16 -1.00 -1.42 1.36; H17 1.35 -1.08 1.34; Ti(s) 0.12 0.81 -1.38; Al(s) -1.31 -1.50 -0.34; Al(s) 1.47 -1.44 -0.38; Al(s) 1.54 3.21 0.02; H(l) -2.73 -1.53 2.28; H(l) 2.94 -1.78 2.27; H(l) 2.38 2.44 2.39"}}, "notes": ["In RPBE the reactant lies above the free molecule at this structure, so barriers and rates from that state mean little there."], "doubts": ["Some of these results are doubtful; see the notes after them."], "notes_on_the_results": {"doubts": ["In rev-vdW-DF2 1 of 7 starts of AlH3(N(CH3)3)* didn't stay as they were. The lowest of those moved an atom of the surface by 2.1 Å, 0.43 eV below the given state, which may be short-lived.", "The layer itself may not last. In rev-vdW-DF2 a structure of it in which one of the slab's atoms left its site lay 0.38 eV lower, and was set aside."]}, "run_times": ["a search for a fragment's layers with the learned potential PET-MAD (172 atoms): 10,396 s on 16 vCPUs (AMD EPYC).", "anneals by molecular dynamics, and relaxations with a learned potential, and not DFT (124 atoms): 43 s on one shared H100.", "relaxations with a learned potential, and not DFT (124 atoms): 2 s on one shared H100.", "rev-vdW-DF2 relaxation of a slab in our DFT code, 5 runs (124 atoms): 133 to 323 s each on 16 vCPUs (AMD EPYC, Intel Xeon).", "rev-vdW-DF2 single point on a slab in our DFT code, with a search for lower electronic states, 4 runs (124 to 141 atoms): 44 to 372 s each on 16 vCPUs (AMD EPYC, Intel Xeon).", "a search for a fragment's poses with the learned potential PET-MAD (101 atoms): 839 s on 16 vCPUs (AMD EPYC).", "a search for a step's saddles with the learned potential PET-MAD, 2 runs (101 to 141 atoms): 947 to 1,903 s each on 16 vCPUs (AMD EPYC).", "a search for a fragment's poses among spectators with the learned potential PET-MAD (141 atoms): 2,048 s on 16 vCPUs (AMD EPYC).", "rev-vdW-DF2 search for a saddle and its ends in our DFT code, with the learned potential PET-MAD choosing the steps (141 atoms): 1,742 s on 16 vCPUs (AMD EPYC).", "r²SCAN+rVV10 single point on a slab in our DFT code, with a search for lower electronic states, 2 runs (124 to 141 atoms): 123 to 164 s each on 16 vCPUs (AMD EPYC).", "optB88-vdW single point on a slab in our DFT code, with a search for lower electronic states, 2 runs (124 to 141 atoms): 75 to 123 s each on 16 vCPUs (Intel Xeon).", "RPBE single point on a slab in our DFT code, with a search for lower electronic states, 2 runs (124 to 141 atoms): 35 to 42 s each on 16 vCPUs (AMD EPYC).", "rev-vdW-DF2 force constants of an adsorbate by finite differences in our DFT code, 3 runs (141 atoms): 599 to 1,475 s each on 16 vCPUs (AMD EPYC, Intel Xeon)."]}